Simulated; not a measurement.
{"material": "amorphous Ba₀.₆Al₀.₄O₁.₂ on GaN", "family": "amorphous insulators on GaN and silicon carbide", "design": {"channel": "GaN", "host": "Ba", "guest": "Al", "share": 0.4, "nitrogen": 0}, "what": "one cell of amorphous Ba₀.₆Al₀.₄O₁.₂", "formula": "Al18Ba27O54", "method": "Quenched from the melt with the learned potential PET-MAD, which also gave the vibrations, and relaxed with its cell in r²SCAN (our DFT code). The gap with vibrations is from one snapshot, so its difference from the gap at rest is noisy. A gap is at Γ. It passes over one filled level for every 20 anions, and up to as many empty ones that are spread over fewer than ten atoms. Our DFT code is version 0.2.0, and VASP is version 6.6.1, in our patched build r10. PET-MAD gives forces in two ways, as the gradient of its energy and by a quicker direct prediction, which needn't agree with it. This cell was quenched with the gradient, and the glasses in the method's own check against measurements with the direct forces. The optical permittivity is from r²SCAN in VASP.", "check_against_measurements": {"summary": "Barriers for holes were compared with 18 photoemission values from three groups, mostly of simple oxides on GaN. A change of insulator within one group's values was 0.63 eV off, against 1.03 eV for predicting no change, but among the metal oxides alone it was hardly better than predicting no change. Barriers for electrons failed the same check (1.6 eV off, no better than no change), and oxynitrides, the interface's own dipole and the other properties are unchecked.", "properties": {"barrier for holes": {"bar": "missed, with an error in a change of 0.63 eV, where 0.5 was allowed and predicting no change gives 1.03", "least_change_taken_as_resolved": "0.65 eV"}}, "failed": {"barrier for electrons": "an error in a change of 1.63 eV, against a bar of 0.50 and 1.60 for predicting no change"}}, "known_limit": "Against 12 measured cases on GaN and SiC, ten of this method's conduction edges were within about 0.8 eV, as often high as low. MgO's was about 3 eV too low, and that of an oxide of Al and Ti 1.5 eV too high. So a change in the barrier for electrons between insulators was no better than predicting none.", "caveats": ["By our own rule, a cell is partly crystallised if its cations' strongest Bragg peak is over half a perfect crystal's. Glassy ones have 0.15 to 0.4 of it, and some lie between.", "The hybrid's gaps of these glasses can miss those of real films by about 2 eV either way. Silica's is 9.9 eV against a measured 8.9 (Afanas'ev and Stesmans, 2000), and MgO's barriers on GaN are 2.3 eV for holes and 0.1 for electrons, against a measured 1.2 and 2.8 (Supardan and colleagues, 2019)."], "quench_ps": 13.8, "partly_crystallised": false, "density_g_cm3": 4.59, "optical_permittivity_zz": 3.141, "gap_ev": {"r2scan": 3.196, "hse06": 4.099, "dielectric_dependent_pbe0": 5.399, "dielectric_dependent_pbe0_with_vibrations": 5.263}, "cations": {"Al": {"anions_around": 4.0, "median_bond_angstrom": 1.768}, "Ba": {"anions_around": 5.556, "median_bond_angstrom": 2.726}}, "largest_force_left_ev_angstrom": 0.041, "structure_from_learned_potential": {"lattice_angstrom": [[12.289, 0.0, 0.0], [0.0, 12.289, 0.0], [0.0, 0.0, 12.289]], "sites_fractional": [["O", 0.3873, 0.6764, 0.9018], ["Al", 0.9051, 0.886, 0.9787], ["Al", 0.0045, 0.9895, 0.5341], ["O", 0.7985, 0.7974, 0.9387], ["O", 0.9714, 0.8329, 0.0942], ["Ba", 0.2721, 0.028, 0.6058], ["O", 0.6827, 0.6552, 0.517], ["Al", 0.4423, 0.8079, 0.5951], ["Ba", 0.2113, 0.2337, 0.0402], ["O", 0.8969, 0.6168, 0.5607], ["Ba", 0.8601, 0.7144, 0.383], ["O", 0.0134, 0.1627, 0.097], ["Ba", 0.8885, 0.6216, 0.0273], ["O", 0.4234, 0.3122, 0.6376], ["O", 0.9514, 0.5131, 0.8328], ["Al", 0.1737, 0.3633, 0.3649], ["O", 0.1689, 0.2613, 0.2639], ["O", 0.6013, 0.1208, 0.8289], ["Ba", 0.4059, 0.4818, 0.2092], ["O", 0.1228, 0.9341, 0.4714], ["Ba", 0.6916, 0.4759, 0.2322], ["Al", 0.5021, 0.6578, 0.8169], ["O", 0.5072, 0.568, 0.3872], ["O", 0.6983, 0.1391, 0.5085], ["Ba", 0.9395, 0.7824, 0.6875], ["O", 0.5195, 0.0135, 0.171], ["O", 0.011, 0.126, 0.4877], ["O", 0.3039, 0.4358, 0.0301], ["Ba", 0.6632, 0.1553, 0.3038], ["Ba", 0.1668, 0.8821, 0.0347], ["Al", 0.384, 0.7165, 0.0389], ["Ba", 0.529, 0.1431, 0.617], ["O", 0.4806, 0.6625, 0.1251], ["O", 0.6656, 0.7397, 0.3057], ["O", 0.3041, 0.8195, 0.5561], ["O", 0.0685, 0.3458, 0.4658], ["O", 0.261, 0.465, 0.6279], ["Al", 0.7194, 0.7748, 0.8179], ["O", 0.0793, 0.5043, 0.039], ["O", 0.7719, 0.4558, 0.0502], ["O", 0.036, 0.9898, 0.6741], ["Ba", 0.5359, 0.4876, 0.5942], ["Al", 0.9472, 0.1322, 0.9777], ["O", 0.1088, 0.3366, 0.8687], ["Ba", 0.6857, 0.9139, 0.5324], ["Ba", 0.0793, 0.0767, 0.2814], ["Al", 0.0143, 0.2472, 0.8121], ["O", 0.0556, 0.1138, 0.8699], ["Ba", 0.0483, 0.4996, 0.6295], ["Ba", 0.3749, 0.1935, 0.3025], ["O", 0.2076, 0.7521, 0.363], ["Al", 0.1739, 0.8017, 0.4915], ["O", 0.7427, 0.8836, 0.7288], ["O", 0.4071, 0.0627, 0.4453], ["Ba", 0.0944, 0.6502, 0.2275], ["Ba", 0.574, 0.1919, 0.0222], ["O", 0.7939, 0.3061, 0.3024], ["O", 0.8576, 0.0224, 0.978], ["O", 0.1864, 0.4942, 0.3113], ["O", 0.1839, 0.5531, 0.8653], ["Ba", 0.9445, 0.3673, 0.1727], ["Al", 0.0733, 0.234, 0.5585], ["O", 0.7366, 0.453, 0.6237], ["Ba", 0.3525, 0.4199, 0.8189], ["O", 0.3038, 0.3508, 0.4318], ["Al", 0.2979, 0.3357, 0.575], ["O", 0.389, 0.8637, 0.0503], ["Ba", 0.8306, 0.3016, 0.5041], ["Al", 0.2175, 0.5461, 0.0077], ["Ba", 0.303, 0.5874, 0.4624], ["Al", 0.7688, 0.5928, 0.6144], ["Al", 0.3932, 0.0031, 0.1025], ["Al", 0.5882, 0.6827, 0.4115], ["O", 0.5878, 0.7606, 0.8691], ["O", 0.8929, 0.2381, 0.8928], ["O", 0.7597, 0.6562, 0.7456], ["Ba", 0.6218, 0.8092, 0.1173], ["Al", 0.0674, 0.4709, 0.8959], ["O", 0.2209, 0.942, 0.8173], ["O", 0.8925, 0.907, 0.5083], ["Ba", 0.7871, 0.0782, 0.7713], ["O", 0.5096, 0.788, 0.4709], ["O", 0.5379, 0.5207, 0.8052], ["O", 0.2473, 0.6723, 0.0709], ["O", 0.5357, 0.3029, 0.2097], ["Al", 0.086, 0.9856, 0.8061], ["Ba", 0.2393, 0.73, 0.7585], ["O", 0.0108, 0.8854, 0.8776], ["O", 0.2072, 0.2271, 0.6035], ["O", 0.4784, 0.9325, 0.6518], ["Ba", 0.3787, 0.8882, 0.3364], ["O", 0.9892, 0.2644, 0.6732], ["O", 0.448, 0.6955, 0.6847], ["Ba", 0.4737, 0.9516, 0.8525], ["Ba", 0.7501, 0.4404, 0.8445], ["O", 0.1164, 0.7087, 0.5823], ["O", 0.3891, 0.1058, 0.0032], ["O", 0.272, 0.0174, 0.1819], ["O", 0.898, 0.5741, 0.2365]]}, "structure_after_r2scan": {"lattice_angstrom": [[12.916, -0.342, 0.138], [-0.342, 11.822, 0.056], [0.138, 0.056, 11.993]], "sites_fractional": [["O", 0.3885, 0.6678, 0.9157], ["Al", 0.9042, 0.872, 0.9852], ["Al", 0.0075, 0.9813, 0.5366], ["O", 0.8003, 0.7782, 0.9423], ["O", 0.9652, 0.8194, 0.1037], ["Ba", 0.2931, 0.0458, 0.6292], ["O", 0.6849, 0.6444, 0.5102], ["Al", 0.4509, 0.8192, 0.5994], ["Ba", 0.2055, 0.2413, 0.05], ["O", 0.8905, 0.5918, 0.5544], ["Ba", 0.8544, 0.7042, 0.3703], ["O", 0.0166, 0.1465, 0.1063], ["Ba", 0.8858, 0.6075, 0.0339], ["O", 0.4003, 0.2878, 0.6398], ["O", 0.9574, 0.5131, 0.8316], ["Al", 0.1773, 0.3645, 0.3621], ["O", 0.1733, 0.2566, 0.2637], ["O", 0.6319, 0.1536, 0.8216], ["Ba", 0.3989, 0.5049, 0.2065], ["O", 0.137, 0.9487, 0.4988], ["Ba", 0.6785, 0.4616, 0.2412], ["Al", 0.4969, 0.6492, 0.8278], ["O", 0.504, 0.5677, 0.3911], ["O", 0.7198, 0.1171, 0.515], ["Ba", 0.944, 0.7583, 0.6923], ["O", 0.5119, 0.006, 0.1462], ["O", 0.003, 0.1205, 0.4824], ["O", 0.2905, 0.4477, 0.0376], ["Ba", 0.6401, 0.1232, 0.3008], ["Ba", 0.1584, 0.896, 0.0318], ["Al", 0.3685, 0.743, 0.0384], ["Ba", 0.5518, 0.1573, 0.6103], ["O", 0.4476, 0.7172, 0.1499], ["O", 0.6667, 0.7402, 0.2995], ["O", 0.3192, 0.8283, 0.556], ["O", 0.0718, 0.3482, 0.4629], ["O", 0.2631, 0.4647, 0.6297], ["Al", 0.7197, 0.7581, 0.8234], ["O", 0.0764, 0.5069, 0.0425], ["O", 0.7529, 0.4317, 0.0449], ["O", 0.9982, 0.9858, 0.6817], ["Ba", 0.5286, 0.4785, 0.6018], ["Al", 0.9512, 0.1223, 0.9853], ["O", 0.1123, 0.3432, 0.864], ["Ba", 0.7099, 0.9042, 0.5353], ["Ba", 0.0895, 0.062, 0.2874], ["Al", 0.0182, 0.248, 0.8155], ["O", 0.0504, 0.1106, 0.872], ["Ba", 0.0581, 0.5019, 0.6236], ["Ba", 0.3777, 0.2046, 0.2933], ["O", 0.2122, 0.7682, 0.3654], ["Al", 0.1876, 0.8139, 0.5005], ["O", 0.7293, 0.8838, 0.7443], ["O", 0.471, 0.0817, 0.4161], ["Ba", 0.092, 0.6474, 0.2386], ["Ba", 0.5556, 0.2683, 0.9947], ["O", 0.77, 0.2899, 0.2968], ["O", 0.8599, 0.01, 0.9817], ["O", 0.2002, 0.5025, 0.3111], ["O", 0.1812, 0.5651, 0.8654], ["Ba", 0.9163, 0.3448, 0.1597], ["Al", 0.0652, 0.2304, 0.5569], ["O", 0.7183, 0.4311, 0.618], ["Ba", 0.3312, 0.4126, 0.8233], ["O", 0.2989, 0.3505, 0.4308], ["Al", 0.2882, 0.3301, 0.5758], ["O", 0.3681, 0.8896, 0.0058], ["Ba", 0.835, 0.2952, 0.49], ["Al", 0.2105, 0.5577, 0.0109], ["Ba", 0.3105, 0.5973, 0.4665], ["Al", 0.7634, 0.5748, 0.606], ["Al", 0.39, 0.0205, 0.0815], ["Al", 0.5905, 0.6835, 0.4126], ["O", 0.5949, 0.7405, 0.8843], ["O", 0.9071, 0.2419, 0.9093], ["O", 0.7573, 0.6431, 0.7397], ["Ba", 0.6219, 0.8134, 0.1106], ["Al", 0.0682, 0.4774, 0.8963], ["O", 0.1985, 0.9501, 0.7995], ["O", 0.9122, 0.8813, 0.4946], ["Ba", 0.8061, 0.0838, 0.7662], ["O", 0.523, 0.7941, 0.4767], ["O", 0.5178, 0.5052, 0.8123], ["O", 0.236, 0.6923, 0.0703], ["O", 0.5222, 0.3267, 0.1976], ["Al", 0.0695, 0.981, 0.8012], ["Ba", 0.255, 0.7443, 0.7674], ["O", 0.0064, 0.8716, 0.8826], ["O", 0.1902, 0.2216, 0.6048], ["O", 0.4809, 0.9489, 0.6629], ["Ba", 0.3963, 0.8854, 0.3216], ["O", 0.9842, 0.2621, 0.6756], ["O", 0.4545, 0.7027, 0.694], ["Ba", 0.535, 0.9606, 0.8578], ["Ba", 0.7711, 0.4117, 0.8347], ["O", 0.1281, 0.7131, 0.5936], ["O", 0.3897, 0.1439, 0.9987], ["O", 0.28, 0.0235, 0.1763], ["O", 0.8988, 0.5506, 0.2373]]}, "run_times": ["r²SCAN and HSE06 on the channel's crystal in our DFT code (4 atoms): 11 s on 16 vCPUs (Intel Xeon).", "melt and quench of the insulator on the channel with PET-MAD, 10 runs (287 atoms): 1,217 to 4,203 s each on 16 vCPUs (AMD EPYC).", "r²SCAN relaxation of the stack in our DFT code, 10 runs (377 atoms): 624 to 1,492 s each on 16 vCPUs (AMD EPYC, Intel Xeon).", "melt, quench and vibrations of the glass with PET-MAD, on its energy's gradient, 6 runs (99 atoms): 3,302 to 3,413 s each on 4 vCPUs (AMD EPYC).", "r²SCAN relaxation of the glass in our DFT code, 6 runs (99 atoms): 122 to 548 s each on 16 vCPUs (AMD EPYC).", "levels of the glass in our DFT code, once with HSE06 and twice with dielectric-dependent PBE0, 6 runs (99 atoms): 200 to 406 s each on 16 vCPUs (AMD EPYC)."]}